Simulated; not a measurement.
{"formula": "Fe3Co", "space_group": "Cmcm", "property": "optical response and colour of a metal", "method": {"name": "r²SCAN", "program": "dft", "known_error": "In our tests on 21 metals, its reflectance near 633 nm missed the measured one by 4 percentage points in the median, but by 19 to 28 in copper, TiN and AuAl₂, and in an earlier test by 38 in VN."}, "notes": ["The spectrum is that of independent particles, without local fields or spin–orbit coupling. The free electrons' damping isn't calculated, but taken as 0.1 eV. The transitions between bands are smeared by 0.1 eV, and their lifetimes, which would smooth peaks and dips, are left out.", "A reflectance is a flat surface's at normal incidence, and the colour is that of its mirror reflection in daylight. They and ε are means over polarisations. The film is free-standing and has that mean ε, and the sunlight is AM1.5G. The sphere is far smaller than the wavelength, and a value for a range is a mean over photon energy. The dip is the lowest clear local minimum from 390 to 750 nm, and its place is only rough.", "These are the figures of the magnetic order that is given, and can change much with that order. The plasma energy and colour can be far off if the moments are false.", "The lowest plasmon is taken as the first energy at which ε₁ rises through zero with an ε₂ under 2, or under 5 if that zero is sharp. The strongest peak of energy loss can lie far higher.", "The remaining notes are on the crystal's structure and ground state.", "r²SCAN puts the magnetic metals Cr, Fe and Co too low in energy beside many of their compounds, so one that has been made can seem unstable, most of all where that element is among its competing phases.", "r²SCAN can give a metal moments that are too large, or that the real one lacks, and can choose the wrong order."], "values": {"unscreened_plasma_energy_of_free_electrons_eV": 6.13, "least_unscreened_plasma_energy_over_polarisations_eV": 5.95, "polarisation_of_plasmon_and_onset": "none, as they are those of the mean ε", "lowest_plasmon_eV": 7.06, "interband_onset_eV": null, "reflectance_percent": {"450 nm": 52, "550 nm": 54, "633 nm": 55, "650 nm": 55}, "permittivity_at_633_nm": {"ε1": -1.4, "ε2": 20}, "dip_in_reflectance": {"wavelength_nm": 410, "reflectance_percent": 51}, "interband_ε2": {"0.5 eV": 36, "0.75 eV": 28, "1 eV": 25, "1.25 eV": 24, "1.5 eV": 21, "2 eV": 19, "3 eV": 16, "5 eV": 5.9}, "plasmonic_quality_−ε1/ε2_at_633_nm": 0.07, "colour_CIELAB": {"L*": 78, "a*": 0, "b*": 2, "C*": 2}, "sunlight_absorbed_by_an_opaque_piece_percent": 38, "daylight_through_a_10_nm_film_percent": 23, "width_of_hyperbolic_range_eV": 0.0, "absorption_of_a_small_sphere_in_water_um2_per_um3": {"400 to 700 nm": 14, "700 to 1350 nm": 5.7}, "mean_interband_ε2_from_800_to_2500_nm": 26}, "structure": {"cell": {"a": 5.696, "b": 8.019, "c": 4.012}, "sites": [["Fe", "4c", 0, 0.1221, 0.25], ["Fe", "8g", 0.2477, 0.3746, 0.25], ["Co", "4c", 0, 0.6261, 0.25]], "relaxed_in": "r²SCAN", "starting_structure": "a calculated one from the Alexandria database"}, "ground_state": {"method": "r²SCAN", "program": "dft", "energy_above_hull_meV_per_atom": 6, "magnetic_order": "ferromagnetic"}, "notes_on_the_results": {"notes": ["The free electrons' plasma energy is 6.13 eV (6.1 along a, 5.9 along b and 6.3 along c). With the transitions between bands, the lowest plasmon lies at 7.06 eV, where the mean ε₁ rises through zero and ε₂, with the free electrons' part, is 2.2. With such a loss a zero counts only if its width is under a fifth of its energy, and this one's width is 0.91 eV. By axis, the lowest plasmons are: 7.06 eV (a zero at 2.36 eV is too damped) along a, 7.06 eV (a zero at 3.10 eV is too damped) along b and 7.06 eV (a zero at 2.00 eV is too damped) along c.", "Up to 8 eV, the mean ε₂ of the transitions between bands has a local peak of 6.5 at 7.6 eV. It is already over 1 at 0.3 eV, the lowest energy that is looked at, so no onset is given. A clear window, in which it stays under 1 just above the plasmon, is looked for only where the plasmon lies under 5 eV.", "At 633 nm, depending on the polarisation, it reflects 55% along a, 56% along b and 54% along c, a contrast of 2 points.", "The absorption of a small sphere of it in water has no strong, clear peak between 0.5 and 5 eV, but rises to 82 μm² per μm³ by 5 eV. The sphere's plasmon needs ε₁ near −3.5 and a small ε₂.", "From 2.37 eV to 3.38 eV, ε₁ is negative for one polarisation and positive for another, and that is the widest of several such stretches. But to count as hyperbolic it has to be larger in size than ε₂ in both, and no such range is 0.05 eV wide. Within that stretch it comes nearest at 2.94 eV, where ε is 0.85 + 17i along a, −0.88 + 15i along b and −0.70 + 17i along c."]}, "run_times": {"this_property": ["r²SCAN single point with independent-particle optics (8 atoms, 864 k-points, 71 empty bands, spin-polarised): 52 min on 16 vCPUs (Intel Xeon)."]}}